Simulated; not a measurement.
{"formula": "UCuSn", "space_group": "P6_3/mmc", "property": "altermagnetism and spin splitting", "method": {"name": "r²SCAN", "program": "dft", "known_error": "Its classing of a given order agreed with a second analysis for all 137 antiferromagnets in our tests, so it is as sure as the calculated order and structure."}, "notes": ["These values belong to the calculated collinear order, which may well not be the real one, and another order would have others.", "The values leave out spin–orbit coupling.", "The remaining notes are on the crystal's structure and ground state.", "A partly filled 5f shell has several states in r²SCAN, and a calculation can end in one that is up to 0.1 eV per atom above the lowest, with another gap and another ranking of the magnetic orders. In our tests, r²SCAN's volumes for metals with moments on uranium ran from 4% too small to 7% too large.", "The moments on uranium are the spins alone, without the orbital moment, which opposes the spin and is usually as large or larger. The real moments on uranium, and their order, may be quite different, and in many such metals they vanish.", "DFT can miss strong correlation in the 5f bands of uranium, so the real states at the Fermi level may be quite different.", "r²SCAN can give a metal moments that are too large, or that the real one lacks, and can choose the wrong order."], "caution": "The crystal's structure or ground state is in some doubt; see the notes after the results.", "values": {"is_altermagnet": false, "largest_spin_moment_within_a_sphere_μB": 2.7, "best_other_order_less_best_altermagnet_meV_per_magnetic_atom": -64}, "structure": {"cell": {"a": 4.559, "c": 7.577}, "sites": [["U", "2a", 0, 0, 0], ["Cu", "2c", "1/3", "2/3", 0.25], ["Sn", "2d", "1/3", "2/3", 0.75]], "relaxed_in": "r²SCAN", "starting_structure": "a calculated one from the Materials Project"}, "ground_state": {"method": "r²SCAN", "program": "dft", "energy_above_hull_meV_per_atom": 5, "magnetic_order": "antiferromagnetic"}, "notes_on_the_results": {"notes": ["In the calculated order, spins are parallel out to 3.79 Å, and opposed in 2/3 of the U–U pairs at 4.56 Å and in 2/3 at 5.93 Å. The real crystal's pattern can be another.", "It isn't an altermagnet, since a translation takes one spin's atoms to the other's, which makes the two spins' bands the same at every k-point. Of the orders that were searched, the best altermagnet lies 64 meV per U higher. That compares the best order of each sort on the structure and k-points of the search's rougher runs, and so leaves out what each gains by relaxing.", "The remaining notes are on the crystal's structure and ground state.", "The crystal's relaxation moved far from the starting structure.", "In its magnetic order, a distortion strains the crystal by up to 0.9% and shifts atoms by up to 0.05 Å, which is averaged out in the structure that is given.", "Spin–orbit coupling takes the ground state's density of states at the Fermi level from 0.35 to 0.44 per eV per atom."]}}